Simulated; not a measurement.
{"series": "Ru(EtCp)2* → Ru(cyclo[C(CHCH3)CHCHCHCH])(EtCp)* + H* (EtCp is ethylcyclopentadienyl, C7H9), on the clean faces of conductors", "what_changes": "the face", "about": "These values are gathered from the members' own records, and the series may have further members that aren't given here. A pair of members is compared in the methods that have both. The methods disagree on it if two put it in opposite orders, each by more than any stated margin, and it's otherwise too close to tell if one is within that margin. Signs are counted likewise. A percentage is null where the mean size is within the margin. Agreement between methods doesn't show that they're right.", "quantities": [{"quantity": "the reaction's energy, in eV", "methods_and_checks": ["Plane-wave PAW DFT. rev-vdW-DF2 made the structures and vibrations, from starts that learned potentials proposed, and r²SCAN+rVV10, optB88-vdW and RPBE are single points on those structures. optB88-vdW is close kin to rev-vdW-DF2, so their agreement shows little, and RPBE has no dispersion, so it binds large fragments too weakly. A star marks what is adsorbed. Each fragment is alone in its cell on a clean face, where a film that grows is crowded and rough. Energies are electronic, with no zero-point energy unless they say so. Against 9 binding energies of H, O and small molecules on Ru, Rh and Ir, derived from measurements, the mean absolute error was 0.33 eV (29% of the mean size) in rev-vdW-DF2, 0.49 (43%) in r²SCAN+rVV10, 0.33 (29%) in optB88-vdW and 0.29 (25%) in RPBE. In rev-vdW-DF2, all of them were too strong. RPBE's error is mostly that of NH₃ and two alkanes, which it binds too weakly or not at all. In rev-vdW-DF2, 7 differences between them of over 0.2 eV (0.61 on average) were 25% off, and 100% had the right sign. So rev-vdW-DF2 missed our pass mark (0.2 eV and 25%, with differences under 50% off and 85% right in sign). Trends between faces are barely tested. No measured case had a halogen, a precursor or a large ligand, or was on Mo or a compound. In all 26 whole reactions that were checked against tabulated enthalpies (of metal halides, carbonyls and RuO₄), all four methods put the way from the gaseous precursor to the film too far uphill, by a mean 1.6 to 1.9 eV a molecule (47% to 57% of the mean size). Their spread doesn't show this error, and how it's shared among the steps is unknown."], "members": [{"member": "CsCl-type RuSi(110)", "note": "Ru(EtCp)2* is taken as it lands from the gas, with no full bond from its Ru to the slab. A form with one may be much lower, and may be the one in which it lands on another face.", "rev-vdW-DF2": 0.26, "r²SCAN+rVV10": 0.27, "optB88-vdW": 0.39, "RPBE": 1.62}, {"member": "Ru(0001)", "note": "Ru(EtCp)2* is taken as it lands from the gas, with no full bond from its Ru to the slab. A form with one may be much lower, and may be the one in which it lands on another face. Ru(cyclo[C(CHCH3)CHCHCHCH])(EtCp)* has a ring that lies on the slab, and holds its Ru by only one carbon, so it's well on the way to splitting.", "rev-vdW-DF2": -2.03, "r²SCAN+rVV10": -2.22, "optB88-vdW": -1.85, "RPBE": -0.9}, {"member": "Ru(10-11)", "note": "Ru(EtCp)2* is taken as it lands from the gas, with no full bond from its Ru to the slab. A form with one may be much lower, and may be the one in which it lands on another face. Ru(cyclo[C(CHCH3)CHCHCHCH])(EtCp)* has a ring that lies on the slab, and holds its Ru by only one carbon, so it's well on the way to splitting.", "rev-vdW-DF2": -2.95, "r²SCAN+rVV10": -3.21, "optB88-vdW": -2.77, "RPBE": -1.6}, {"member": "RuAl(100)", "note": "Ru(EtCp)2* is taken as it lands from the gas, with no full bond from its Ru to the slab. A form with one may be much lower, and may be the one in which it lands on another face. ", "rev-vdW-DF2": -0.96, "r²SCAN+rVV10": -0.6, "optB88-vdW": -1.05, "RPBE": -0.08}], "agreement": {"margin": 0.05, "all methods but RPBE": {"on_each_member's_sign": {"agree": 4, "disagree": 0}, "on_each_pair's_order": {"agree": 6, "disagree": 0}}, "all methods": {"on_each_member's_sign": {"agree": 4, "disagree": 0}, "on_each_pair's_order": {"agree": 6, "disagree": 0}}, "r²SCAN+rVV10 against rev-vdW-DF2": {"on_each_member's_sign": {"agree": 4, "disagree": 0}, "on_each_pair's_order": {"agree": 6, "disagree": 0}, "mean_difference": -0.02, "mean_absolute_difference_as_percent_of_the_mean_size": 13.2, "mean_absolute_difference_in_changes_between_members_as_percent_of_their_mean_size": 19.3}, "optB88-vdW against rev-vdW-DF2": {"on_each_member's_sign": {"agree": 4, "disagree": 0}, "on_each_pair's_order": {"agree": 6, "disagree": 0}, "mean_difference": 0.1, "mean_absolute_difference_as_percent_of_the_mean_size": 9.4, "mean_absolute_difference_in_changes_between_members_as_percent_of_their_mean_size": 8.0}, "RPBE against rev-vdW-DF2": {"on_each_member's_sign": {"agree": 4, "disagree": 0}, "on_each_pair's_order": {"agree": 6, "disagree": 0}, "mean_difference": 1.18, "mean_absolute_difference_as_percent_of_the_mean_size": 76.1, "mean_absolute_difference_in_changes_between_members_as_percent_of_their_mean_size": 15.5}}}, {"quantity": "the barrier, as the rise from the reactants to the highest of them, the top and the products, in eV", "methods_and_checks": ["Plane-wave PAW DFT. rev-vdW-DF2 made the structures and vibrations, from starts that learned potentials proposed, and r²SCAN+rVV10, optB88-vdW and RPBE are single points on those structures. optB88-vdW is close kin to rev-vdW-DF2, so their agreement shows little, and RPBE has no dispersion, so it binds large fragments too weakly. A star marks what is adsorbed. Each fragment is alone in its cell on a clean face, where a film that grows is crowded and rough. Energies are electronic, with no zero-point energy unless they say so. Against 15 barriers of small molecules on Ru, Rh, Ir and NiAl, derived from measurements (three are those of functionals that match molecular beams, one of them RPBE), the mean absolute error was 0.41 eV (46% of the mean size) in rev-vdW-DF2, 0.50 (55%) in r²SCAN+rVV10, 0.35 (39%) in optB88-vdW and 0.16 (18%) in RPBE. On average rev-vdW-DF2 put the 7 from the gas 0.56 eV (77%) too low, the 5 splittings on the surface 0.29 eV (31%) too low and the 3 recombinations 0.28 eV (22%) too high. In rev-vdW-DF2, 29 differences between them of over 0.2 eV (0.87 on average) were 58% off, and 86% had the right sign. So rev-vdW-DF2 missed our pass mark (0.2 eV and 25%, with differences under 50% off and 85% right in sign). RPBE met it. Trends between faces are barely tested. No measured case had a halogen, a precursor or a large ligand, or was on Mo or a silicide. In all 26 whole reactions that were checked against tabulated enthalpies (of metal halides, carbonyls and RuO₄), all four methods put the way from the gaseous precursor to the film too far uphill, by a mean 1.6 to 1.9 eV a molecule (47% to 57% of the mean size). Their spread doesn't show this error, and how it's shared among the steps is unknown."], "members": [{"member": "CsCl-type RuSi(110)", "note": "Ru(EtCp)2* is taken as it lands from the gas, with no full bond from its Ru to the slab. A form with one may be much lower, and may be the one in which it lands on another face.", "rev-vdW-DF2": 0.84, "r²SCAN+rVV10": 0.87, "optB88-vdW": 0.94, "RPBE": 1.62}, {"member": "Ru(0001)", "note": "Ru(EtCp)2* is taken as it lands from the gas, with no full bond from its Ru to the slab. A form with one may be much lower, and may be the one in which it lands on another face. Ru(cyclo[C(CHCH3)CHCHCHCH])(EtCp)* has a ring that lies on the slab, and holds its Ru by only one carbon, so it's well on the way to splitting.", "rev-vdW-DF2": 0.39, "r²SCAN+rVV10": 0.37, "optB88-vdW": 0.52, "RPBE": 0.7}, {"member": "Ru(10-11)", "note": "Ru(EtCp)2* is taken as it lands from the gas, with no full bond from its Ru to the slab. A form with one may be much lower, and may be the one in which it lands on another face. Ru(cyclo[C(CHCH3)CHCHCHCH])(EtCp)* has a ring that lies on the slab, and holds its Ru by only one carbon, so it's well on the way to splitting.", "rev-vdW-DF2": 0.37, "r²SCAN+rVV10": 0.34, "optB88-vdW": 0.51, "RPBE": 0.66}, {"member": "RuAl(100)", "note": "Ru(EtCp)2* is taken as it lands from the gas, with no full bond from its Ru to the slab. A form with one may be much lower, and may be the one in which it lands on another face. ", "rev-vdW-DF2": 1.18, "r²SCAN+rVV10": 1.23, "optB88-vdW": 1.27, "RPBE": 1.53}], "agreement": {"margin": 0.05, "all methods but RPBE": {"on_each_member's_sign": {"agree": 4, "disagree": 0}, "on_each_pair's_order": {"agree": 5, "disagree": 0, "too_close_to_tell": 1}}, "all methods": {"on_each_member's_sign": {"agree": 4, "disagree": 0}, "on_each_pair's_order": {"agree": 4, "disagree": 1, "too_close_to_tell": 1}}, "r²SCAN+rVV10 against rev-vdW-DF2": {"on_each_member's_sign": {"agree": 4, "disagree": 0}, "on_each_pair's_order": {"agree": 5, "disagree": 0, "too_close_to_tell": 1}, "mean_difference": 0.0075, "mean_absolute_difference_as_percent_of_the_mean_size": 4.7, "mean_absolute_difference_in_changes_between_members_as_percent_of_their_mean_size": 10.1}, "optB88-vdW against rev-vdW-DF2": {"on_each_member's_sign": {"agree": 4, "disagree": 0}, "on_each_pair's_order": {"agree": 5, "disagree": 0, "too_close_to_tell": 1}, "mean_difference": 0.115, "mean_absolute_difference_as_percent_of_the_mean_size": 16.5, "mean_absolute_difference_in_changes_between_members_as_percent_of_their_mean_size": 6.2}, "RPBE against rev-vdW-DF2": {"on_each_member's_sign": {"agree": 4, "disagree": 0}, "on_each_pair's_order": {"agree": 4, "disagree": 1, "too_close_to_tell": 1}, "mean_difference": 0.433, "mean_absolute_difference_as_percent_of_the_mean_size": 62.2, "mean_absolute_difference_in_changes_between_members_as_percent_of_their_mean_size": 52.4}}}]}